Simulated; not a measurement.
{"formula": "Hf3Ni7", "space_group": "P-1", "property": "orbital make-up of the electronic states", "method": {"name": "r²SCAN, with Löwdin's projections of the states", "program": "our DFT code", "known_error": "In our tests on 61 crystals, our DFT code and VASP agreed within 0.05 eV on a centre and 1 point on a share nine times in ten, but another choice of orbitals often changes a share by 10 to 60% of itself, and typically moves a centre by 0.1 eV, or by 0.3 for an early metal's d and 0.7 for a metal's p."}, "notes": ["Our DFT code projects the states on free atoms' orbitals, made orthogonal by Löwdin's method, and our own script averages over energy, so counts and shares are approximate.", "A shell's centre is the mean energy of the middle 80% of its filled states, over all its element's atoms, and its marks are the means around their 10% and 90% points. Its count includes its share of the bonds, so a formally empty shell has one too.", "Energies are from the Fermi level, and states are counted down to −12 eV, or −17 for Hf 5d. A shell may have gaps between its marks, so its centre is a mean and needn't be a level. Weight in a distant band can pull a mark far out, and the centre too.", "Densities of states are of both spins, and are converged to about 5%, except beside narrow peaks and in dips. Those at the Fermi level are averaged over about 0.1 eV, so beside a steep edge they take in its tail.", "The rest of the states lies in shells that aren't named, such as most elements' outer s, or in no orbital, as between the atoms. Most metals' empty p shells aren't projected on, so their neighbours' counts and shares take in part of that weight.", "These states are calculated without spin–orbit coupling, which would split Hf 5d."], "values": {"filled_shells": {"Hf 5d": {"electrons_per_atom": 3.2, "centre_eV": -2.97, "lower_mark_eV": -4.9, "upper_mark_eV": -0.7}, "Ni 3d": {"electrons_per_atom": 8.8, "centre_eV": -2.13, "lower_mark_eV": -3.6, "upper_mark_eV": -0.9}}, "states_at_the_fermi_level_per_eV_per_atom": 0.6, "mean_states_per_eV_per_atom_in_ranges_from_the_fermi_level": {"−1.5 to 0 eV": 1.49, "−0.3 to 0 eV": 0.59, "0 to 0.3 eV": 0.63, "0 to 1.5 eV": 0.58}, "shares_at_the_fermi_level_percent": {"Ni 3d": 51, "Hf 5d": 30, "the rest": 19}, "states_at_the_fermi_level_per_eV_per_atom_of_its_element": {"Hf 5d": 0.6, "Ni 3d": 0.44}}, "structure": {"cell": {"a": 6.454, "b": 6.528, "c": 7.551, "alpha": 102.69, "beta": 104.51, "gamma": 112.6}, "sites": [["Hf", "2i", -0.0002, 0.2273, 0.3693], ["Hf", "2i", 0.3405, 0.4727, 0.1232], ["Hf", "2i", 0.4021, 0.0457, 0.2796], ["Ni", "1a", 0, 0, 0], ["Ni", "1h", 0.5, 0.5, 0.5], ["Ni", "2i", 0.0538, 0.1992, 0.7647], ["Ni", "2i", 0.1188, 0.6777, 0.9577], ["Ni", "2i", 0.2209, 0.6718, 0.3911], ["Ni", "2i", 0.2709, 0.5622, 0.7162], ["Ni", "2i", 0.3208, 0.1451, 0.5964], ["Ni", "2i", 0.3922, 0.1146, 0.9404]], "relaxed_in": "r²SCAN", "starting_structure": "a calculated one from the Materials Project"}, "ground_state": {"method": "r²SCAN", "program": "our DFT code", "energy_above_hull_meV_per_atom": 39, "magnetic_order": "none"}, "notes_on_the_results": {"notes": ["Within 1.5 eV of the Fermi level the density of states, per eV and atom and averaged over about 0.1 eV, is highest (2.74) at −1.25 eV. Within 1.5 eV of the Fermi level it is lowest (0.49) at +1.45 eV."]}, "run_times": {"this_property": ["Our DFT code, r²SCAN single point with density of states (20 atoms, 245 k-points, 1,440-point k-mesh for the density of states): 6.6 min on 16 vCPUs (AMD EPYC)."]}}